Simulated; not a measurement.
{"formula": "BeBrCl", "space_group": "Ima2", "property": "band gap", "method": {"name": "HSE06, without phonons or spin–orbit coupling, but for the values that name the coupling", "program": "dft"}, "notes": ["Coordinates of k are in the reciprocal axes of the conventional cell."], "structure": {"cell": {"a": 5.357, "b": 5.405, "c": 10.016}, "sites": [["Be", "4a", 0, 0, 0], ["Br", "4b", 0.25, 0.2305, 0.1202], ["Cl", "4b", 0.25, 0.6956, 0.3909]], "relaxed_in": "r²SCAN+rVV10", "starting_structure": "a calculated one from the Open Quantum Materials Database"}, "values": {"band_gap_eV": 7.04, "gap_type": "indirect, but nearly direct", "valence_top_at": "zone-boundary point k = (0, 0, 1)", "conduction_bottom_at": "Γ", "least_direct_gap_eV": 7.07, "least_direct_gap_at": "Γ", "band_gap_with_spin_orbit_eV": 7.01}, "ground_state": {"method": "r²SCAN+rVV10", "program": "dft", "energy_above_hull_meV_per_atom": 10, "band_gap_eV": 6.31, "magnetic_order": "none"}, "notes_on_the_results": {"notes": ["The gap with spin–orbit coupling is HSE06's, less the 0.03 eV that the coupling takes from the gap in r²SCAN on this structure."], "on_the_method": {"known_error": "In our tests on 19 halides to which it gave over 6 eV, HSE06 was 2 eV narrower than the measured gap on average."}}, "run_times": {"this_property": ["HSE06 single point with band energies (6 atoms, 32 k-points, bands at 3 k-points): 8 s on 16 vCPUs (AMD EPYC).", "r²SCAN single point, 2 runs (6 atoms): 7 s (72 k-points) and 11 s (245 k-points) on 4 vCPUs (AMD EPYC).", "r²SCAN single point with band energies, 2 runs (6 atoms, 72 k-points): 9 s (bands at 8 k-points) and 16 s (bands at 91 k-points) on 4 vCPUs (AMD EPYC).", "r²SCAN+SOC single point with band energies (6 atoms, 72 k-points, with a search for the band edges over many further k-points): 15 s on 16 vCPUs (AMD EPYC).", "Together these used 9.0 vCPU-minutes.", "Of these, the runs added for a study of the band edges with spin–orbit coupling (methods run: r²SCAN, r²SCAN+SOC) used 6.9 vCPU-minutes.", "A calculation may also rest on runs that weren't added for it."]}}